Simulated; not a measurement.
{"title": "Surface group's replacement, on hydroxylated β-Ga₂O₃(010), with 5.8 terminal OH and 5.8 bridging OH per nm²: EtSH replaces a surface OH with SEt, releasing H₂O", "sort": "surface group's replacement", "process": "Steps of this sort occur in a surface's treatment before or during atomic layer deposition. These molecules and this surface are one of many combinations that were calculated for comparison, and need not be a working process.", "equation": "OH* + EtSH → SEt* + H₂O", "notation": "A star marks what is bound to the surface.", "surface": "hydroxylated β-Ga₂O₃(010), with 5.8 terminal OH and 5.8 bridging OH per nm²", "molecules": ["EtSH, ethanethiol", "H₂O, water"], "series": [{"series": "on several surfaces: EtSH replaces a surface OH with SEt, releasing H₂O", "what_changes": "the surface", "here": "hydroxylated β-Ga₂O₃(010), with 5.8 terminal OH and 5.8 bridging OH per nm²"}, {"series": "on hydroxylated β-Ga₂O₃(010), with 5.8 terminal OH and 5.8 bridging OH per nm²: HY replaces a surface OH with Y, releasing H₂O", "what_changes": "the molecule HY", "here": "EtSH"}], "method": {"slab": "The slab was cut from the bulk crystal, with 6 planes, of which the lowest 2 are held. Water was split on it, at places that were sought with the learned potential PET-MAD and ranked in r²SCAN+rVV10. Its back has the same ending, which is held too. The cell has r²SCAN+rVV10's own lattice constants. For this record DFT relaxed all but the 64 held atoms of the slab's 168 (Ga₄₈H₃₂O₈₈), in a periodic cell of 11.59 by 12.21 Å at 104° (1.37 nm²) that is 27.5 Å high.", "dft": "Plane-wave PAW DFT in our DFT code, with a cutoff of 540 eV (around which the plane waves fade out), the Γ point alone, Gaussian smearing of 0.01 eV and a dipole correction. Each gas is one molecule in a box, at the same cutoff. Structures were converged on r²SCAN+rVV10's own forces, to 0.03 eV/Å unless a doubt says otherwise, by our optimiser, in which a learned potential only chooses the next point. Each energy is then a single point with a search for lower electronic states, magnetic ones included. The values in HSE06-D3(BJ), rev-vdW-DF2, RPBE and ωB97M-V are such single points on r²SCAN+rVV10's structures, and not those methods' own minima or saddles. RPBE has no dispersion term, so can put a state that dispersion binds, as it does a large adsorbed molecule, far too high.", "search": "Paths were searched with the potential PET-MAD (PET-MAD-S 1.6, learned from r²SCAN without spin), with D3(BJ) added. From 8 choices of reacting atoms it relaxed 270 poses with the bonds half made, tried to climb from 33 of them to saddles, and drove the bonds from 20 other starts, and found 38 paths, repeats included. The choices were of these sorts: in place of an OH bonded to one Ga, with the molecule's hydrogen going straight to the OH; in place of an OH bonded to one Ga, with the molecule's proton passed on by an OH bonded to one Ga; at a Ga atom bonded to five O, beside an OH bonded to one Ga, with the molecule's hydrogen going straight to the OH; in place of an OH bonded to one Ga, with the molecule's proton passed on by an OH bonded to two Ga. A second learned potential made 186 further searches for saddles and relaxed 200 poses of the adsorbed gas. The path that is given began as the second potential's proposal. 4 of the lowest paths were then tried in DFT. The record gives one that runs downhill from the gas if there is one, and otherwise the lowest, preferring those without side reactions. Each saddle has a negative curvature in DFT, and was followed down on both sides. A lower path, or another reaction altogether, may exist. Any barrier between the gas and the path's start wasn't searched for in DFT.", "zero_point_terms": "They are harmonic, from the vibrations of 17 atoms at and around the reacting bonds, with all the others held. Each is for r²SCAN+rVV10's own states, and needn't suit a method whose value is between others.", "warnings": "The optimiser's points go through the program's interface for dynamics, which can warn of a trajectory's energy whenever the search jumps to an unrelated structure. A real change of electronic state at a given structure shows against its single point, and is then listed as a doubt."}, "known_errors": ["This sort of step hasn't been checked against measurements. Where 17 of our saddles' energies from the gas were set against experiments, mostly for small molecules on silicon and metals, r²SCAN+rVV10 was off by 0.38 eV on average (70% of their mean size), and too low in 16. On the same structures the error was 0.30 eV (55%) in rev-vdW-DF2, 0.28 eV (51%) in RPBE.", "In 97 random steps of this kind, searched with one potential, a second search with twice the tries found a path more than 0.1 eV lower, or one with no barrier, in 16, where barriers averaged 0.9 eV. Three slower ones hadn't ended, and neither search can find a mechanism that wasn't among its routes.", "On our structures, mostly of non-metals, VASP's single points repeated 133 of r²SCAN+rVV10's barriers to 0.008 eV on average (1% of their mean size), and 159 reaction energies to 0.012 eV (1%). A finer k-mesh moved such values by under 0.01 eV on average (under 1%), and by 0.17 eV at most.", "Energies are electronic ones, extrapolated to no smearing, with no zero-point, thermal or entropy terms and no spin–orbit coupling. They hold for this slab and coverage, and the slab's size wasn't varied for this case."], "doubts": ["Some of these results are doubtful; see the notes after them."], "reacting_bonds": {"site_and_mechanism": "in place of an OH bonded to one Ga, with the molecule's hydrogen going straight to the OH", "bonds_to_form": ["H177–O155", "Ga127–S171"], "bonds_to_break": ["S171–H177"], "bonds_free_to_break_or_stay": ["Ga127–O155"]}, "outcome": "One saddle was found on the path. The path's largest rise is from the adsorbed complex to the products apart.", "values": [{"quantity": "barrier", "definition": "The energy of the saddle less that of the adsorbed complex. The path itself starts 0.15 eV above the latter, and no barrier between those two was calculated.", "eV": {"r²SCAN+rVV10": 0.45, "HSE06-D3(BJ)": 0.46, "rev-vdW-DF2": 0.39, "RPBE": 0.36, "ωB97M-V": 0.6}, "agreement": "The slab's 4 methods with dispersion span 0.21 eV, or 47% of r²SCAN+rVV10's value.", "zero_point_term_to_add_eV": {"r²SCAN+rVV10": -0.1}}, {"quantity": "saddle's energy from the gas", "definition": "The energy of the saddle less that of the reactants apart. It's negative where the saddle lies below the gas's level.", "eV": {"r²SCAN+rVV10": -0.43, "HSE06-D3(BJ)": -0.37, "rev-vdW-DF2": -0.33, "RPBE": 0.58, "ωB97M-V": -0.22}, "agreement": "The slab's 4 methods with dispersion agree on the sign, and span 0.21 eV, or 49% of r²SCAN+rVV10's value. RPBE, without dispersion, has the opposite sign to r²SCAN+rVV10.", "zero_point_term_to_add_eV": {"r²SCAN+rVV10": -0.03}}, {"quantity": "reverse barrier", "definition": "The energy of the saddle less that of the path's end.", "eV": {"r²SCAN+rVV10": 0.38, "HSE06-D3(BJ)": 0.47, "rev-vdW-DF2": 0.34, "RPBE": 0.32, "ωB97M-V": 0.56}, "agreement": "The slab's 4 methods with dispersion span 0.22 eV, or 58% of r²SCAN+rVV10's value.", "zero_point_term_to_add_eV": {"r²SCAN+rVV10": -0.15}}, {"quantity": "largest rise", "definition": "Each method's own largest rise from one state to a later one, between the reactants and the products, among the states that it calculated. In r²SCAN+rVV10 it's from the adsorbed complex to the products apart.", "eV": {"r²SCAN+rVV10": 0.69, "HSE06-D3(BJ)": 0.5, "rev-vdW-DF2": 0.5, "RPBE": 0.58, "ωB97M-V": 0.6}, "agreement": "The slab's 4 methods with dispersion span 0.19 eV, or 28% of r²SCAN+rVV10's value.", "zero_point_term_to_add_eV": {"r²SCAN+rVV10": -0.06}}, {"quantity": "adsorption energy", "definition": "The energy of the adsorbed complex less that of the reactants apart. It's negative where the gas binds, before it reacts. Places near the reacting sites were searched, and DFT also began from the lowest pose of a separate search over the whole face.", "eV": {"r²SCAN+rVV10": -0.88, "HSE06-D3(BJ)": -0.83, "rev-vdW-DF2": -0.72, "RPBE": 0.23, "ωB97M-V": -0.81}, "agreement": "The slab's 4 methods with dispersion agree on the sign, and span 0.16 eV, or 18% of r²SCAN+rVV10's value. RPBE, without dispersion, has the opposite sign to r²SCAN+rVV10.", "zero_point_term_to_add_eV": {"r²SCAN+rVV10": 0.07}}, {"quantity": "reaction energy", "definition": "The energy of the products apart less that of the reactants apart. It's negative where the step releases energy. The surface after was relaxed from this path's end, and may not be in its lowest form.", "eV": {"r²SCAN+rVV10": -0.19, "HSE06-D3(BJ)": -0.34, "rev-vdW-DF2": -0.22, "RPBE": 0.06, "ωB97M-V": -0.21}, "agreement": "The slab's 4 methods with dispersion agree on the sign, and span 0.15 eV, or 79% of r²SCAN+rVV10's value. RPBE, without dispersion, has the opposite sign to r²SCAN+rVV10.", "zero_point_term_to_add_eV": {"r²SCAN+rVV10": 0.01}}, {"quantity": "reaction energy to the lowest product found", "definition": "The same equation's energy, to the lowest product of a separate search over sites and conformers, which a learned potential proposed and DFT relaxed. No path to that product was calculated. This case's series take this value. Its route or site, before it relaxed: in place of an OH bonded to one Ga, with the molecule's proton passed on by an OH bonded to two Ga. In it Ga127 is bonded to O107, O129, O135, O112 and S171; O135 is bonded to H177, Ga109 and Ga127; S171 is bonded to C170 and Ga127; H177 is bonded to O135. It's the lower of the two in r²SCAN+rVV10, but in RPBE the product of the plain reaction energy lies lower.", "eV": {"r²SCAN+rVV10": -0.3, "HSE06-D3(BJ)": -0.44, "rev-vdW-DF2": -0.3, "RPBE": 0.14, "ωB97M-V": -0.34}, "agreement": "The slab's 4 methods with dispersion agree on the sign, and span 0.14 eV, or 47% of r²SCAN+rVV10's value. RPBE, without dispersion, has the opposite sign to r²SCAN+rVV10."}, {"quantity": "reaction energy before anything leaves", "definition": "The energy of the path's end less that of the reactants apart.", "eV": {"r²SCAN+rVV10": -0.81, "HSE06-D3(BJ)": -0.84, "rev-vdW-DF2": -0.67, "RPBE": 0.27, "ωB97M-V": -0.78}, "agreement": "The slab's 4 methods with dispersion agree on the sign, and span 0.17 eV, or 21% of r²SCAN+rVV10's value. RPBE, without dispersion, has the opposite sign to r²SCAN+rVV10.", "zero_point_term_to_add_eV": {"r²SCAN+rVV10": 0.12}}, {"quantity": "desorption energy of what leaves", "definition": "The energy of the products apart less that of the path's end. It includes the surface's relaxation afterwards, and no barrier to it was searched for.", "eV": {"r²SCAN+rVV10": 0.62, "HSE06-D3(BJ)": 0.5, "rev-vdW-DF2": 0.45, "RPBE": -0.21, "ωB97M-V": 0.56}, "agreement": "The slab's 4 methods with dispersion agree on the sign, and span 0.17 eV, or 27% of r²SCAN+rVV10's value. RPBE, without dispersion, has the opposite sign to r²SCAN+rVV10.", "zero_point_term_to_add_eV": {"r²SCAN+rVV10": -0.11}}], "rate_constants": {"about": "log₁₀ of rates in s⁻¹ over one saddle at one site, by harmonic transition-state theory. Each takes its method's energies, and r²SCAN+rVV10's quantum vibrations of the atoms that the zero-point terms cover, with those under 50 cm⁻¹ raised to that. The spread is that of the methods with dispersion. It isn't the whole error, since tunnelling, other paths, anharmonic motion and the other atoms' entropy are left out. None is given where a barrier is too low for the theory, or from a molecule that the method binds by under 3kT. They haven't been checked against measurements, and aren't rates of growth or etching.", "tables": [{"of": "From the gas over the saddle. It's for a free site and an ideal gas at 1 Torr, and holds while adsorbed molecules mostly desorb again. None is given where they would mostly fill the site. The products lie above this saddle, so the whole step can be far slower.", "rates": [{"celsius": 100, "log10_per_second": {"r²SCAN+rVV10": null, "HSE06-D3(BJ)": null, "rev-vdW-DF2": 4.8, "RPBE": -7.5, "ωB97M-V": 3.3}}, {"celsius": 200, "log10_per_second": {"r²SCAN+rVV10": null, "HSE06-D3(BJ)": 4.3, "rev-vdW-DF2": 3.9, "RPBE": -5.8, "ωB97M-V": 2.7}}, {"celsius": 300, "log10_per_second": {"r²SCAN+rVV10": 4.2, "HSE06-D3(BJ)": 3.7, "rev-vdW-DF2": 3.3, "RPBE": -4.7, "ωB97M-V": 2.3}, "spread_in_decades": 1.9}, {"celsius": 400, "log10_per_second": {"r²SCAN+rVV10": 3.6, "HSE06-D3(BJ)": 3.2, "rev-vdW-DF2": 2.9, "RPBE": -3.9, "ωB97M-V": 2.1}, "spread_in_decades": 1.5}]}, {"of": "From the adsorbed complex over the saddle. The molecule can desorb instead, so this doesn't rank gases by how readily they react. The products lie above this saddle, so the whole step can be far slower.", "rates": [{"celsius": 100, "log10_per_second": {"r²SCAN+rVV10": 7.9, "HSE06-D3(BJ)": 7.8, "rev-vdW-DF2": 8.7, "RPBE": null, "ωB97M-V": 6.0}, "spread_in_decades": 2.7}, {"celsius": 200, "log10_per_second": {"r²SCAN+rVV10": 9.0, "HSE06-D3(BJ)": 8.9, "rev-vdW-DF2": 9.6, "RPBE": null, "ωB97M-V": 7.5}, "spread_in_decades": 2.1}, {"celsius": 300, "log10_per_second": {"r²SCAN+rVV10": 9.7, "HSE06-D3(BJ)": 9.6, "rev-vdW-DF2": 10.2, "RPBE": null, "ωB97M-V": 8.4}, "spread_in_decades": 1.8}, {"celsius": 400, "log10_per_second": {"r²SCAN+rVV10": 10.1, "HSE06-D3(BJ)": 10.1, "rev-vdW-DF2": 10.6, "RPBE": null, "ωB97M-V": 9.1}, "spread_in_decades": 1.5}]}, {"of": "Backwards from the path's end over the saddle. The molecule can desorb instead, so this doesn't rank gases by how readily they react.", "rates": [{"celsius": 100, "log10_per_second": {"r²SCAN+rVV10": 9.6, "HSE06-D3(BJ)": 8.4, "rev-vdW-DF2": 10.1, "RPBE": null, "ωB97M-V": 7.2}, "spread_in_decades": 2.9}, {"celsius": 200, "log10_per_second": {"r²SCAN+rVV10": 10.3, "HSE06-D3(BJ)": 9.4, "rev-vdW-DF2": 10.7, "RPBE": null, "ωB97M-V": 8.4}, "spread_in_decades": 2.3}, {"celsius": 300, "log10_per_second": {"r²SCAN+rVV10": 10.8, "HSE06-D3(BJ)": 10.0, "rev-vdW-DF2": 11.1, "RPBE": null, "ωB97M-V": 9.2}, "spread_in_decades": 1.9}, {"celsius": 400, "log10_per_second": {"r²SCAN+rVV10": 11.1, "HSE06-D3(BJ)": 10.4, "rev-vdW-DF2": 11.4, "RPBE": null, "ωB97M-V": 9.8}, "spread_in_decades": 1.6}]}]}, "states": {"about": "All of these are r²SCAN+rVV10's, unless a key names another method. An atom's number is its place in the cell, and a bonded neighbour is any atom within about 1.3 times the sum of the covalent radii, which at a saddle can be a mere contact. Energies count from the surface before the step, with any arriving gas far away. An imaginary wavenumber is from DFT's curvature along a direction that the optimiser's model gave, so its size is a lower limit. Stiff vibrations are the harmonic ones above 1300 cm⁻¹, of the atoms around the reacting bonds alone. A slab's gap and edges are those of the whole thin slab at its k-points, surface states and underside included, so they aren't the material's own. Where a molecule has no bound empty level, its LUMO is a state of its box. The dipole is the whole cell's, and is positive where its positive end is on top.", "in_order": [{"state": "the surface before the step", "is": "a minimum", "lengths_Å": {"Ga127–O155": 1.86}, "stiff_vibrations_per_cm": [3319, 3830], "bonded_neighbours_Å": {"Ga127": "O155 1.86, O129 1.88, O107 1.88, O135 1.94, O112 2.06", "O155": "H161 0.96, Ga127 1.86"}, "bader_charges_e": {"Ga127": 2.0, "O155": -1.25}, "gap_eV": {"r²SCAN+rVV10": 3.46, "HSE06-D3(BJ)": 4.69}, "band_edges_from_the_vacuum_eV": {"r²SCAN+rVV10": {"highest_filled": -6.92, "lowest_empty": -3.46}, "HSE06-D3(BJ)": {"highest_filled": -7.78, "lowest_empty": -3.09}}, "dipole_e_Å": -0.04}, {"state": "the arriving gas", "is": "a molecule of C₂H₆S", "lengths_Å": {"S171–H177": 1.34}, "bonded_neighbours_Å": {"S171": "H177 1.34, C170 1.82", "H177": "S171 1.34"}, "bader_charges_e": {"S171": 0.0, "H177": -0.06}, "homo_lumo_gap_eV": {"r²SCAN+rVV10": 5.41, "HSE06-D3(BJ)": 5.79}}, {"state": "the adsorbed complex", "is": "a minimum off the path, the lowest that was found with the gas whole, which may lie at another site", "energy_eV": -0.88, "lengths_Å": {"S171–H177": 1.36, "S171–Ga125": 2.6, "H177–O154": 1.96}, "bonded_neighbours_Å": {"Ga125": "O132 1.92, O153 1.93, O105 1.94, O137 1.96, O113 2.11, S171 2.60", "O154": "H168 0.96, Ga126 1.88", "S171": "H177 1.36, C170 1.83, Ga125 2.60", "H177": "S171 1.36"}, "bader_charges_e": {"Ga125": 1.97, "O154": -1.24, "S171": -0.12, "H177": 0.12, "sum over the atoms from the gas": 0.1}, "gap_eV": {"r²SCAN+rVV10": 3.47, "HSE06-D3(BJ)": 4.43}, "dipole_e_Å": 0.2, "other_bonds_since_the_reactants": "Ga125–S171 formed"}, {"state": "the path's start", "is": "a minimum", "energy_eV": -0.73, "lengths_Å": {"H177–O155": 2.65, "Ga127–S171": 2.64, "S171–H177": 1.34, "Ga127–O155": 1.89}, "bonded_neighbours_Å": {"Ga127": "O155 1.89, O129 1.92, O107 1.94, O135 1.96, O112 2.12, S171 2.64", "O155": "H161 0.97, Ga127 1.89", "S171": "H177 1.34, C170 1.83, Ga127 2.64", "H177": "S171 1.34"}, "bader_charges_e": {"Ga127": 1.97, "O155": -1.27, "S171": -0.02, "H177": 0.01, "sum over the atoms from the gas": 0.12}, "gap_eV": {"r²SCAN+rVV10": 3.3, "HSE06-D3(BJ)": 4.29}, "dipole_e_Å": 0.13}, {"state": "the saddle", "is": "a saddle", "energy_eV": -0.43, "lengths_Å": {"H177–O155": 1.31, "Ga127–S171": 2.52, "S171–H177": 1.58, "Ga127–O155": 2.02}, "angles_deg": {"S171–H177–O155": 147, "Ga127–O155–H177": 79, "H177–S171–Ga127": 59, "O155–Ga127–S171": 74}, "imaginary_wavenumber_per_cm": 877, "bonded_neighbours_Å": {"Ga127": "O129 1.92, O107 1.95, O135 1.95, O155 2.02, O112 2.04, S171 2.52", "O155": "H161 0.97, Ga127 2.02", "S171": "H177 1.58, C170 1.83, Ga127 2.52", "H177": "S171 1.58"}, "bader_charges_e": {"Ga127": 1.95, "O155": -1.23, "S171": -0.43, "H177": 0.41}, "gap_eV": {"r²SCAN+rVV10": 2.9, "HSE06-D3(BJ)": 3.79}, "dipole_e_Å": -0.06}, {"state": "the path's end", "is": "a minimum", "energy_eV": -0.81, "lengths_Å": {"H177–O155": 0.97, "Ga127–S171": 2.33, "S171–H177": 2.46, "Ga127–O155": 2.23}, "bonded_neighbours_Å": {"Ga127": "O129 1.94, O135 1.97, O107 1.98, O112 2.03, O155 2.23, S171 2.33", "O155": "H177 0.97, H161 1.00, Ga127 2.23", "S171": "C170 1.83, Ga127 2.33", "H177": "O155 0.97"}, "bader_charges_e": {"Ga127": 1.89, "O155": -1.26, "S171": -0.55, "H177": 0.61}, "gap_eV": {"r²SCAN+rVV10": 2.44, "HSE06-D3(BJ)": 3.32}, "dipole_e_Å": -0.03}, {"state": "the surface after the step", "is": "a minimum", "lengths_Å": {"Ga127–S171": 2.29}, "bonded_neighbours_Å": {"Ga127": "O107 1.89, O129 1.91, O135 1.97, O112 2.06, S171 2.29", "S171": "C170 1.84, Ga127 2.29"}, "bader_charges_e": {"Ga127": 1.83, "S171": -0.54}, "gap_eV": {"r²SCAN+rVV10": 2.48, "HSE06-D3(BJ)": 3.38}, "band_edges_from_the_vacuum_eV": {"r²SCAN+rVV10": {"highest_filled": -5.91, "lowest_empty": -3.43}, "HSE06-D3(BJ)": {"highest_filled": -6.46, "lowest_empty": -3.08}}, "dipole_e_Å": -0.04}, {"state": "the leaving gas", "is": "a molecule of H₂O", "lengths_Å": {"H177–O155": 0.96}, "stiff_vibrations_per_cm": [1642, 3811, 3913], "bonded_neighbours_Å": {"O155": "H177 0.96, H161 0.96", "H177": "O155 0.96"}, "bader_charges_e": {"O155": -1.13, "H177": 0.57}, "homo_lumo_gap_eV": {"r²SCAN+rVV10": 7.22, "HSE06-D3(BJ)": 7.97}}]}, "structures": {"about": "Positions in Å of the reacting groups and the atoms that hold them, with the vacuum along +z. The slab is periodic in its plane, so two bonded atoms may be printed a cell apart. The minima and saddles are r²SCAN+rVV10's.", "the path's start": "O107 4.42 7.85 14.07; O112 7.04 7.95 14.19; Ga127 5.52 7.83 15.66; O129 5.82 9.73 15.60; O135 5.81 5.90 15.68; O155 4.11 7.66 16.91; H161 3.48 8.38 16.78; C169 5.83 6.14 19.45; C170 7.06 6.32 18.59; S171 7.13 7.95 17.75; H172 5.83 5.13 19.88; H173 5.82 6.86 20.27; H174 4.92 6.25 18.86; H175 7.99 6.24 19.17; H176 7.10 5.59 17.78; H177 6.11 8.52 18.42", "the saddle": "O107 4.44 7.85 14.10; O112 7.05 7.95 14.17; Ga127 5.63 7.83 15.63; O129 5.82 9.74 15.56; O135 5.78 5.89 15.67; O155 4.15 7.73 16.99; H161 3.52 8.47 16.90; C169 6.07 5.94 19.61; C170 7.08 6.35 18.55; S171 6.75 8.03 17.88; H172 6.33 4.97 20.02; H173 6.05 6.66 20.43; H174 5.07 5.87 19.19; H175 8.09 6.40 18.96; H176 7.09 5.66 17.72; H177 5.18 7.95 17.77", "the path's end": "O107 4.46 7.84 14.16; O112 7.05 7.94 14.16; Ga127 5.71 7.84 15.69; O129 5.80 9.78 15.53; O135 5.74 5.88 15.70; O155 3.88 7.87 16.96; H161 3.32 8.64 16.66; C169 6.10 6.06 19.43; C170 7.18 6.52 18.47; S171 6.82 8.15 17.72; H172 6.37 5.11 19.89; H173 5.95 6.79 20.23; H174 5.15 5.92 18.92; H175 8.14 6.62 18.98; H176 7.31 5.80 17.66; H177 4.36 8.13 17.77"}, "notes_on_the_results": {"doubts": ["In the adsorbed complex, from which the barrier counts, the gas is bonded to Ga125 and not to the reacting site. It binds there by 0.88 eV in r²SCAN+rVV10, so much of that value may be its release, and not the reaction's own barrier."]}, "run_times": ["search for the step's paths with the learned potential PET-MAD and D3(BJ) (177 atoms): 5,616 s on 16 vCPUs (AMD EPYC).", "first guesses at the step's saddles with the learned potential PET-MAD and D3(BJ) (177 atoms): 566 s on 16 vCPUs (AMD EPYC).", "searches for saddles and their ends with a learned potential, and not DFT, 3 runs (177 atoms): 31 to 404 s each on one shared H100.", "turning groups about their bonds, with no energies: 3 s on 4 vCPUs (AMD EPYC).", "relaxations with a learned potential, and not DFT, 2 runs (174 to 177 atoms): 45 to 50 s each on one shared H100.", "checks of the proposed structures with the learned potential PET-MAD and D3(BJ), 2 runs (177 atoms): 54 to 330 s each on 8 vCPUs (AMD EPYC).", "r²SCAN+rVV10 relaxation in our DFT code, with the learned potential PET-MAD choosing the steps, 12 runs (168 to 177 atoms): 39 to 392 s each on 16 vCPUs (AMD EPYC, AMD EPYC 9755, Intel Xeon).", "r²SCAN+rVV10 single point in our DFT code, with a search for lower electronic states, 15 runs (168 to 177 atoms): 55 to 283 s each on 16 vCPUs (AMD EPYC, AMD EPYC 9755, Intel Xeon).", "r²SCAN+rVV10 relaxation of a molecule in our DFT code, with the learned potential PET-MAD choosing the steps, 2 runs (3 to 9 atoms): 17 to 39 s each on 8 vCPUs (AMD EPYC, Intel Xeon).", "r²SCAN+rVV10 single point of a molecule in our DFT code, with a search for lower electronic states, 2 runs (3 to 9 atoms): 19 to 37 s each on 8 vCPUs (AMD EPYC, Intel Xeon).", "r²SCAN+rVV10 search for saddles and their ends in our DFT code, with the learned potential PET-MAD choosing the steps (177 atoms): 1,061 s on 16 vCPUs (Intel Xeon).", "search for the lowest product with the learned potential PET-MAD and D3(BJ) (177 atoms): 852 s on 16 vCPUs (AMD EPYC).", "rev-vdW-DF2 single point in our DFT code, with a search for lower electronic states, 2 runs (168 to 174 atoms): 60 to 255 s each on 16 vCPUs (AMD EPYC, Intel Xeon).", "RPBE single point in our DFT code, with a search for lower electronic states, 2 runs (168 to 174 atoms): 45 to 49 s each on 16 vCPUs (AMD EPYC, Intel Xeon).", "HSE06-D3(BJ) single point in our DFT code, with a search for lower electronic states (174 atoms): 432 s on 16 vCPUs (Intel Xeon).", "ωB97M-V single point in our DFT code, with a search for lower electronic states (174 atoms): 2,830 s on 16 vCPUs (Intel Xeon).", "rev-vdW-DF2 single point of a molecule in our DFT code, with a search for lower electronic states, 2 runs (3 to 9 atoms): 19 to 20 s each on 8 vCPUs (AMD EPYC, AMD EPYC 9755).", "RPBE single point of a molecule in our DFT code, with a search for lower electronic states, 2 runs (3 to 9 atoms): 11 to 13 s each on 8 vCPUs (AMD EPYC 9755, Intel Xeon).", "HSE06-D3(BJ) single point of a molecule in our DFT code, with a search for lower electronic states, 2 runs (3 to 9 atoms): 24 to 27 s each on 8 vCPUs (AMD EPYC 9755, Intel Xeon).", "ωB97M-V single point of a molecule in our DFT code, with a search for lower electronic states, 2 runs (3 to 9 atoms): 75 to 82 s each on 8 vCPUs (AMD EPYC, AMD EPYC 9755).", "HSE06-D3(BJ) single point in our DFT code, with a search for lower electronic states (168 atoms): 18 s on one H200.", "ωB97M-V single point in our DFT code, with a search for lower electronic states (168 atoms): 33 s on one H200.", "rev-vdW-DF2 single points on 5 structures in our DFT code, with a search for lower electronic states (177 atoms): 564 s on 16 vCPUs (AMD EPYC 9755).", "RPBE single points on 5 structures in our DFT code, with a search for lower electronic states (177 atoms): 533 s on 16 vCPUs (AMD EPYC 9755).", "HSE06-D3(BJ) single points on 5 structures in our DFT code, with a search for lower electronic states (177 atoms): 3,638 s on 16 vCPUs (AMD EPYC 9755).", "ωB97M-V single points on 5 structures in our DFT code, with a search for lower electronic states (177 atoms): 9,795 s on 16 vCPUs (AMD EPYC 9755).", "r²SCAN+rVV10 force constants by finite differences in our DFT code, 6 runs (168 to 177 atoms): 1,040 to 2,746 s each on 16 vCPUs (AMD EPYC, AMD EPYC 9755, Intel Xeon, Intel Xeon 6975P-C).", "r²SCAN+rVV10 force constants by finite differences in our DFT code, 2 runs (3 to 9 atoms): 78 to 168 s each on 8 vCPUs (AMD EPYC, AMD EPYC 9755).", "search for paths from the adsorbed complex with the learned potential PET-MAD and D3(BJ) (177 atoms): 4,124 s on 8 vCPUs (AMD EPYC 9755)."]}